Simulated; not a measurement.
{"formula": "ZrW14Mo", "space_group": "Cmmm", "property": "orbital make-up of the electronic states", "method": {"name": "r²SCAN, with Löwdin's projections of the states", "program": "our DFT code", "known_error": "In our tests on 61 crystals, our DFT code and VASP agreed within 0.05 eV on a centre and 1 point on a share nine times in ten, but another choice of orbitals often changes a share by 10 to 60% of itself, and typically moves a centre by 0.1 eV, or by 0.3 for an early metal's d and 0.7 for a metal's p."}, "notes": ["Our DFT code projects the states on free atoms' orbitals, made orthogonal by Löwdin's method, and our own script averages over energy, so counts and shares are approximate.", "A shell's centre is the mean energy of the middle 80% of its filled states, over all its element's atoms, and its marks are the means around their 10% and 90% points. Its count includes its share of the bonds, so a formally empty shell has one too.", "Energies are from the Fermi level, and states are counted down to −17 eV. A shell may have gaps between its marks, so its centre is a mean and needn't be a level. Weight in a distant band can pull a mark far out, and the centre too.", "Densities of states are of both spins, and are converged to about 5%, except beside narrow peaks and in dips. Those at the Fermi level are averaged over about 0.1 eV, so beside a steep edge they take in its tail.", "The rest of the states lies in shells that aren't named, such as most elements' outer s, or in no orbital, as between the atoms. Most metals' empty p shells aren't projected on, so their neighbours' counts and shares take in part of that weight.", "These states are calculated without spin–orbit coupling, which would split W 5d."], "values": {"filled_shells": {"Zr 4d": {"electrons_per_atom": 3.3, "centre_eV": -2.51, "lower_mark_eV": -5.0, "upper_mark_eV": -0.8}, "W 5d": {"electrons_per_atom": 4.9, "centre_eV": -2.99, "lower_mark_eV": -5.2, "upper_mark_eV": -1.1}, "Mo 4d": {"electrons_per_atom": 5.2, "centre_eV": -2.83, "lower_mark_eV": -4.9, "upper_mark_eV": -1.1}}, "states_at_the_fermi_level_per_eV_per_atom": 0.38, "mean_states_per_eV_per_atom_in_ranges_from_the_fermi_level": {"−1.5 to 0 eV": 0.62, "−0.3 to 0 eV": 0.36, "0 to 0.3 eV": 0.43, "0 to 1.5 eV": 0.6}, "shares_at_the_fermi_level_percent": {"W 5d": 72, "Mo 4d": 5, "Zr 4d": 4, "the rest": 18}, "states_at_the_fermi_level_per_eV_per_atom_of_its_element": {"Zr 4d": 0.24, "W 5d": 0.31, "Mo 4d": 0.32}}, "structure": {"cell": {"a": 6.364, "b": 9.012, "c": 9.014}, "sites": [["Zr", "2a", 0, 0, 0], ["W", "2c", 0.5, 0, 0.5], ["W", "2d", 0, 0, 0.5], ["W", "4e", 0.25, 0.25, 0], ["W", "4f", 0.25, 0.25, 0.5], ["W", "8n", 0, 0.25, 0.2517], ["W", "8o", 0.2526, 0, 0.255], ["Mo", "2b", 0.5, 0, 0]], "relaxed_in": "r²SCAN", "starting_structure": "a calculated one from the Alexandria database"}, "ground_state": {"method": "r²SCAN", "program": "our DFT code", "energy_above_hull_meV_per_atom": 47, "magnetic_order": "none"}, "notes_on_the_results": {"notes": ["Within 1.5 eV of the Fermi level the density of states, per eV and atom and averaged over about 0.1 eV, is highest (1.17) at the lower end of that range. Within 1.5 eV of the Fermi level it is lowest (0.32) at −0.30 eV."]}, "run_times": {"this_property": ["Our DFT code, r²SCAN single point with density of states (16 atoms, 196 k-points, 1,352-point k-mesh for the density of states): 93 s on 16 vCPUs (Intel Xeon)."]}}